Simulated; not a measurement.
{"formula": "Na4P2O7", "space_group": "P2_12_12_1", "property": "effective masses", "method": {"name": "r²SCAN without spin–orbit coupling or phonons, as the bare bands' conductivity masses, averaged over each edge's carriers at 300 K", "program": "The DFT code and BoltzTraP2 26.3.1", "known_error": "We have no test on bands as narrow as its holes', whose masses depend strongly on the functional, and whose real carriers often hop as small polarons, while in our tests the electrons' masses of 12 semiconductors were 8% off HSE06's."}, "notes": ["A carrier's mass is the harmonic mean over directions.", "The distance to the next band is the least at one k-point, among the states within 0.1 eV of the edge.", "Values are capped at 50 mₑ. A heavier mass is only rough, and the interpolation's noise can make it far too light.", "Coordinates of k are in the reciprocal axes of the conventional cell.", "The remaining notes are on the crystal's structure and ground state.", "The gap in r²SCAN is typically 20 to 30% too narrow, by our tests."], "structure": {"cell": {"a": 5.37, "b": 9.304, "c": 13.445}, "sites": [["Na", "4a", 0.2094, 0.1677, 0.0819], ["Na", "4a", 0.2333, 0.5092, 0.9857], ["Na", "4a", 0.2451, 0.8804, 0.9039], ["Na", "4a", 0.2475, 0.5278, 0.7325], ["P", "4a", 0.2253, 0.8148, 0.1382], ["P", "4a", 0.2403, 0.1929, 0.8567], ["O", "4a", 0.0156, 0.1549, 0.9205], ["O", "4a", 0.0323, 0.8954, 0.3849], ["O", "4a", 0.0561, 0.3209, 0.351], ["O", "4a", 0.1545, 0.1376, 0.7463], ["O", "4a", 0.1717, 0.0717, 0.5683], ["O", "4a", 0.1758, 0.3352, 0.6169], ["O", "4a", 0.2044, 0.6476, 0.3515]], "relaxed_in": "r²SCAN", "starting_structure": "a measured one from the Crystallography Open Database"}, "values": {"electron_mass_mₑ": 0.55, "electron_masses_by_direction_mₑ": {"along c": 0.55, "along a": 0.55, "along b": 0.56}, "electron_density_of_states_mass_mₑ": 0.55, "effective_density_of_conduction_states_at_300_K_per_cm3": 1e+19, "conduction_bottom_at": "Γ", "distance_to_the_next_conduction_band_eV": 0.62, "hole_mass_mₑ": 24, "hole_masses_by_direction_mₑ": {"along a": 8.7, "along b": "over 50", "along c": "over 50"}, "hole_density_of_states_mass_mₑ": 24, "effective_density_of_valence_states_at_300_K_per_cm3": 3e+21, "valence_top_at": "zone-boundary point k = (0.5, 0.5, 0)", "distance_to_the_next_valence_band_eV": 0.0}, "ground_state": {"method": "r²SCAN", "program": "dft", "energy_above_hull_meV_per_atom": 0, "magnetic_order": "none"}, "notes_on_the_results": {"notes": ["Holes, whose edge lies at the zone-boundary point k = (0.5, 0.5, 0): 8.65 mₑ along a, 160 along b and 450 along c, with a harmonic mean of 24.2. Their density-of-states mass, with all bands and valleys, is 24.2 mₑ. Two bands meet at the edge, to within 5 meV."]}, "run_times": {"this_property": ["r²SCAN single point with band energies, 6 runs (52 atoms, 16 k-points): from 25 s (bands at 26 k-points) to 4.8 min (bands at 320 k-points) on 16 vCPUs (AMD EPYC), summing to 14 min.", "r²SCAN single point with band energies (52 atoms, 16 k-points, bands at 1 k-point): 33 s on 4 vCPUs (AMD EPYC).", "BoltzTraP2, band interpolation and Boltzmann transport (52 atoms, 14 bands, 272 irreducible k-points): 22 s on 4 vCPUs (AMD EPYC).", "Together these used 3.8 vCPU-hours."]}}